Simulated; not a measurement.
{"formula": "Ce2UNpN6", "space_group": "P2_1/c", "property": "plasma frequency and Fermi velocity", "method": {"name": "r²SCAN", "program": "The DFT code and BoltzTraP2 26.3.1", "known_error": "In our tests on 28 metals, its plasma frequencies missed the measured ones by 13% in the median and were mostly too high, most of all in the magnets Fe and FeSn, at 1.7 and 2.6 times the measured."}, "notes": ["BoltzTraP2 interpolated the bands from 1416 irreducible k-points. The sums over the Fermi surface are at 300 K, without spin–orbit coupling. The plasma frequency is Drude's, unscreened. All electrons are taken to have one mean free path λ, which isn't calculated. Correlations that make electrons heavier are left out.", "In reality an actinide's 5f bands are much changed by spin–orbit coupling and by correlation, which are left out, so these figures are only a rough guide wherever those bands reach the Fermi level.", "These are the figures of the magnetic order that is given, and can change much with that order.", "Where Ce's 4f states lie at the Fermi level, their correlation can make the real velocity and plasma frequency far lower.", "The remaining notes are on the crystal's structure and ground state.", "r²SCAN leaves the 4f electron of trivalent Ce at the Fermi level, which can make an insulator a metal. A partly filled 4f shell has several states in r²SCAN, and a calculation can end in one that is up to 0.1 eV per atom above the lowest.", "A partly filled 5f shell has several states in r²SCAN, and a calculation can end in one that is up to 0.1 eV per atom above the lowest, with another gap and another ranking of the magnetic orders. In our tests, r²SCAN's volumes for metals with moments on uranium, plutonium or americium ran from 6% too small to 15% too large. In our tests against measurement, r²SCAN bound U₂N₃ too strongly, by 0.12 to 0.15 eV per atom, though it had UN's formation energy right.", "The ground state's moments on neptunium are the spins alone, without the orbital moments that spin–orbit coupling brings. The real moments on neptunium, and their order, may be quite different, and in many such metals they vanish.", "DFT can miss strong correlation in the 5f bands of uranium and neptunium, so the real states at the Fermi level may be quite different.", "r²SCAN can give a metal moments that are too large, or that the real one lacks, and can choose the wrong order."], "caution": "Some of these results are doubtful; see the notes after them.", "values": {"plasma_frequency_eV": 0.24, "rms_fermi_velocity_1e5_m_per_s": 0.57, "resistivity_times_mean_free_path_1e-16_ohm_m2": 618, "lowest_plasma_frequency_eV": 0.2, "highest_plasma_frequency_eV": 0.27, "resistivity_times_mean_free_path_along_best_axis_1e-16_ohm_m2": 470, "resistivity_times_mean_free_path_along_worst_axis_1e-16_ohm_m2": 779, "spin_polarisation_of_current_percent": 100}, "structure": {"cell": {"a": 5.851, "b": 5.992, "c": 10.219, "beta": 124.9}, "sites": [["Ce", "4e", 0.2606, 0.0472, 0.75], ["U", "2a", 0, 0, 0], ["Np", "2d", 0.5, 0, 0.5], ["N", "4e", 0.1451, 0.0349, 0.2514], ["N", "4e", 0.2695, 0.6942, 0.0545], ["N", "4e", 0.3424, 0.1949, 0.055]], "relaxed_in": "r²SCAN", "starting_structure": "a calculated one from the Alexandria database"}, "ground_state": {"method": "r²SCAN", "program": "dft", "energy_above_hull_meV_per_atom": 10, "magnetic_order": "ferromagnetic"}, "notes_on_the_results": {"notes": ["The plasma frequency is 0.27 eV normal to the bc plane, 0.24 along c and 0.20 along b, with a root mean square of 0.24.", "The resistivity times λ is 470 × 10⁻¹⁶ Ω m² at 4° from the normal to the bc plane, 693 at 4° from c and 779 along b, with a harmonic mean of 618.", "The mean plasma frequency is 0.24 eV for the majority spin and 0.00 eV for the minority spin, which add in squares. In these sums the two spins have 0.10 and 0.00 states per eV and atom. With one relaxation time, the current's spin polarisation is 100%, in favour of the majority spin.", "In this method it has few carriers, whose number rests on a slight overlap of the bands, so these figures are only rough.", "The remaining notes are on the crystal's structure and ground state.", "Spin–orbit coupling takes the ground state's density of states at the Fermi level from 0.26 to 0.51 per eV per atom. So large a change may come from a sharp peak, and is then unreliable."]}, "run_times": {"this_property": ["r²SCAN single point with band energies, 11 runs (20 atoms, 360 k-points, spin-polarised): from 2.4 min (bands at 200 k-points) to 7.4 min (bands at 354 k-points) on 16 vCPUs, summing to 53 min.", "BoltzTraP2, band interpolation and Boltzmann transport, 4 runs (20 atoms, 14 bands): from 5 s (78 irreducible k-points) to 14 s (1,416 irreducible k-points) on 4 vCPUs (Intel Xeon), summing to 31 s.", "Together these used 14 vCPU-hours."]}}